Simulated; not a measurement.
{"formula": "SrCaZnBi2", "space_group": "Cmc2_1", "property": "Seebeck coefficient against doping and temperature", "of": {"carriers": "holes"}, "method": {"name": "Boltzmann equation at a constant relaxation time, on r²SCAN's bands with spin–orbit coupling and without rVV10", "program": "The DFT code and BoltzTraP2 26.3.1", "known_error": "In our tests on six undoped semimetals at 300 K, it had the wrong sign in four, and missed the measured coefficients by 9 to 177 μV/K. In later tests with the DFT code on ScAs and WSi₂, whose bands overlap by over 1 eV, it had the right signs, and missed their small coefficients by up to 7 μV/K. Our only test on a doped crystal whose bands overlap by over 0.1 eV in r²SCAN was Cu₃SbSe₄, which is really a semiconductor, and there it missed measured coefficients by up to 340 μV/K. Our checks add no k-points between the lines that a note describes, so a value can occasionally be off by several times what they show, above all where many bands cross near an edge, as in a supercell."}, "notes": ["Each mass is that of one parabolic band with as many holes and the same conductivity or Seebeck coefficient. Those are of the holes alone, and count the undoped crystal's own among them.", "The values without an axis are for grains of all orientations side by side.", "While one sign of carrier conducts, the coefficient depends on how the relaxation time changes with energy, and not on its length. The second set of values has scattering in proportion to the density of states, which in doped crystals missed measurements by more, nearly always falling short, and sometimes had the wrong sign. Among undoped semimetals it had the measured sign in CoSi, NbP, NbAs, TaAs and ScAs, but on r²SCAN's bands not in Fe₂VAl.", "Doping only moves the Fermi level in the static crystal's bands, which is crude at 10²¹ per cm³. Phonon drag and polarons are left out, and whether the crystal can be so doped or so heated isn't calculated.", "The remaining notes are on the crystal's structure and ground state.", "Without spin–orbit coupling, the gap in r²SCAN+rVV10 of a compound of Pb, Bi or Po can be far wider than the real one, as it is in PbTe and Bi₂Te₃.", "With spin–orbit coupling a gap in r²SCAN+rVV10 is usually too narrow, so it needn't be nearer the real one than the gap without."], "caution": "Some of these results are doubtful; see the notes after them.", "structure": {"cell": {"a": 4.693, "b": 17.901, "c": 7.327}, "sites": [["Sr", "4a", 0, 0.2024, 0], ["Ca", "4a", 0, 0.0142, 0.2841], ["Zn", "4a", 0, 0.4105, 0.124], ["Bi", "4a", 0, 0.1637, 0.5214], ["Bi", "4a", 0, 0.4341, 0.5093]], "relaxed_in": "r²SCAN+rVV10", "starting_structure": "a calculated one, made by putting other elements into a structure from the Materials Project or the Crystallography Open Database and relaxing it with the learned potential PET-OMat"}, "values": {"net_doping_per_cm3": [1e+18, 1e+19, 1e+20, 1e+21], "seebeck_coefficient_microvolt_per_K": {"300 K": [-8, -1, 44, 15], "600 K": [-16, -7, 62, 31], "900 K": [-21, -13, 56, 46]}, "seebeck_coefficient_with_scattering_by_density_of_states_microvolt_per_K": {"300 K": [-3, 6, 28, 3], "600 K": [-5, 1, 33, 4], "900 K": [-2, 1, 26, 5]}, "seebeck_coefficient_by_axis_microvolt_per_K": {"a": {"300 K": [-43, -37, 38, 16], "600 K": [-67, -59, 34, 33], "900 K": [-81, -74, 7, 49]}, "b": {"300 K": [32, 38, 53, 9], "600 K": [53, 60, 86, 19], "900 K": [68, 73, 99, 30]}, "c": {"300 K": [37, 41, 45, 18], "600 K": [44, 51, 78, 36], "900 K": [49, 56, 92, 51]}}, "conductivity_over_relaxation_time_1e18_per_ohm_m_s": {"300 K": [4.7, 4.7, 7.1, 42], "600 K": [6.3, 6.2, 7.9, 41], "900 K": [8.5, 8.4, 9.4, 40]}, "conductivity_over_relaxation_time_by_axis_1e18_per_ohm_m_s": {"a": {"300 K": [7.8, 7.4, 8.3, 49], "600 K": [11, 10, 9.8, 49], "900 K": [14, 14, 13, 48]}, "b": {"300 K": [2.6, 2.8, 5.7, 29], "600 K": [3.5, 3.7, 6.1, 29], "900 K": [4.7, 4.8, 6.9, 28]}, "c": {"300 K": [3.7, 3.9, 7.4, 46], "600 K": [4.7, 4.9, 7.8, 45], "900 K": [6.3, 6.5, 8.8, 44]}}, "undoped_seebeck_coefficient_microvolt_per_K": {"300 K": -9, "600 K": -17, "900 K": -22}, "undoped_seebeck_coefficient_with_scattering_by_density_of_states_microvolt_per_K": {"300 K": -4, "600 K": -6, "900 K": -2}, "undoped_seebeck_coefficient_by_axis_microvolt_per_K": {"a": {"300 K": -44, "600 K": -68, "900 K": -81}, "b": {"300 K": 31, "600 K": 52, "900 K": 68}, "c": {"300 K": 37, "600 K": 44, "900 K": 48}}, "undoped_conductivity_over_relaxation_time_1e18_per_ohm_m_s": {"300 K": 4.7, "600 K": 6.3, "900 K": 8.5}, "undoped_conductivity_over_relaxation_time_by_axis_1e18_per_ohm_m_s": {"a": {"300 K": 7.9, "600 K": 11, "900 K": 14}, "b": {"300 K": 2.6, "600 K": 3.5, "900 K": 4.7}, "c": {"300 K": 3.6, "600 K": 4.7, "900 K": 6.3}}, "undoped_carriers_of_each_sign_per_cm3": {"300 K": 2.8e+19, "600 K": 4.1e+19, "900 K": 6e+19}, "fermi_level_below_the_valence_band_top_eV": {"300 K": [0.07, 0.08, 0.18, 0.63], "600 K": [0.07, 0.08, 0.17, 0.62], "900 K": [0.07, 0.08, 0.17, 0.61]}, "conductivity_mass_in_electron_masses": {"300 K": [0.34, 0.35, 0.41, 0.68], "600 K": [0.38, 0.39, 0.43, 0.69], "900 K": [0.42, 0.43, 0.46, 0.7]}, "seebeck_mass_in_electron_masses": {"300 K": [0.36, 0.36, 0.37, 0.51], "600 K": [0.38, 0.38, 0.4, 0.51], "900 K": [0.41, 0.41, 0.42, 0.51]}, "highest_power_factor_over_relaxation_time_1e10_W_per_m_K2_s": {"300 K": 1.7, "600 K": 6.2, "900 K": 11}, "doping_at_that_power_factor_per_cm3": {"300 K": 2e+20, "600 K": 3e+20, "900 K": 4e+20}, "seebeck_coefficient_at_that_power_factor_microvolt_per_K": {"300 K": 35, "600 K": 59, "900 K": 73}, "overlap_of_these_bands_eV": 0.14}, "ground_state": {"method": "r²SCAN+rVV10", "program": "dft", "energy_above_hull_meV_per_atom": 0, "magnetic_order": "none"}, "notes_on_the_results": {"notes": ["The undoped crystal's own electrons and holes change the coefficient by 10 μV/K or more up to 10¹⁹ per cm³ at 300 K, up to 10²⁰ at 600 K and up to 10²⁰ at 900 K, and the second set's often at heavier doping and lower temperature too. Those values, of which some even have their sign reversed, hang on the overlap, and on giving electrons and holes the same relaxation time. r²SCAN can close a real gap. HSE06 gives these bands no gap.", "The bands have an overlap of 0.14 eV, against a gap of 0.29 eV without spin–orbit coupling. A narrow gap or an overlap can change much with the method, and these results with it.", "Within 0.3 eV of their top, the valence bands have maxima at Γ (one valley) and at a point near k = (0.02, 0, 0) (2 valleys, in one spin–orbit branch, 0.25 eV lower). Here k is in the reciprocal axes of the conventional cell. Valleys with a barrier of under 15 meV between them count as one. Where the coupling parts the spins, a valley that is named for a point may lie beside it. Where two bands cross, the interpolation can make the crossing look like a valley.", "The sums count the calculated bands' states within 1.2 eV of the band edges, with BoltzTraP2's limit on the Fermi function's argument (fd._FD_XMAX) set to 60. For the second set, our script finds the mean squared velocity at each energy in bins of 0.005 meV, on up to eight randomly shifted k-meshes.", "BoltzTraP2 interpolated the bands from 860 k-points that symmetry leaves distinct, and misses further points near the edges by about 1 meV. The crystal's lattice planes lie up to 9.0 Å apart, so each k-point near a band edge was put on a line of 16 across the zone, at right angles to those planes. As a check, the sums were repeated with lines of half as many, and with a Fourier series that is smoother from one line to the next, and on a coarser mesh of the interpolated bands, each time with other random shifts. That changes the given tables of Seebeck coefficients and conductivities by 1% or less, with a coefficient's size taken as at least 86 μV/K and at most 500.", "The undoped values hang on the overlap, and the coefficient above all on the assumption that electrons and holes have the same relaxation time.", "The highest power factor is sought among the dopings of 10¹⁷ to 10²¹ per cm³ that give the coefficient the carriers' own sign, and leave the Fermi level within 0.5 eV of the overlap. At 300, 600 and 900 K its coefficient is under 100 μV/K in size, so the carriers' own conduction of heat would leave a poor thermoelectric."]}, "run_times": {"this_property": ["r²SCAN single point, 2 runs (10 atoms): 12 s (36 k-points) and 30 s (160 k-points) on 4 vCPUs (AMD EPYC).", "r²SCAN single point with band energies (10 atoms, 120 k-points, bands at 102 k-points): 23 s on 16 vCPUs (AMD EPYC).", "r²SCAN single point with band energies, 3 runs (10 atoms, 120 k-points): from 23 s (bands at 22 k-points) to 34 s (bands at 14 k-points) on 4 vCPUs (AMD EPYC), summing to 80 s.", "r²SCAN+SOC single point with band energies, 4 runs (10 atoms, 60 k-points): from 29 s (bands at 37 k-points) to 95 s (bands at 156 k-points) on 16 vCPUs (AMD EPYC), summing to 4.5 min.", "r²SCAN+SOC single point with band energies, 2 runs (10 atoms, 60 k-points, bands at 231 k-points): 4.8 to 13 min each on 16 vCPUs (Intel Xeon).", "BoltzTraP2, band interpolation and Boltzmann transport, 4 runs (10 atoms, 14 bands): from 28 s to 54 s (both of those: 860 irreducible k-points) on 4 vCPUs (AMD EPYC), summing to 2.7 min.", "BoltzTraP2, band interpolation and search for valleys (10 atoms, 14 bands, 404 irreducible k-points): 11 s on 4 vCPUs (Intel Xeon).", "Together these used 6.4 vCPU-hours."]}}